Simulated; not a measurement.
{"formula": "Ac2MgMnS5", "space_group": "Cmc2_1", "property": "effective masses", "method": {"name": "r²SCAN without spin–orbit coupling or phonons, as the bare bands' conductivity masses, averaged over each edge's carriers at 300 K", "program": "The DFT code and BoltzTraP2 26.3.1"}, "notes": ["A carrier's mass is the harmonic mean over directions.", "The distance to the next band is the least at one k-point, among the states within 0.1 eV of the edge.", "The moments are held in their order, which a real crystal may have lost at 300 K. Another order, even of nearly the same energy, can halve or double a heavy mass.", "The remaining notes are on the crystal's structure and ground state.", "r²SCAN can choose the wrong magnetic order, or give one to a crystal that really has none."], "caution": "Some of these results are doubtful; see the notes after them.", "structure": {"cell": {"a": 4.116, "b": 17.062, "c": 11.919}, "sites": [["Mg", "4a", 0, 0.2056, 0], ["Mn", "4a", 0, 0.4416, 0.4439], ["Ac", "4a", 0, 0.1154, 0.6753], ["Ac", "4a", 0, 0.1321, 0.291], ["S", "4a", 0, 0.0513, 0.0394], ["S", "4a", 0, 0.29, 0.6446], ["S", "4a", 0, 0.3113, 0.3501], ["S", "4a", 0, 0.3537, 0.9881], ["S", "4a", 0, 0.4976, 0.7638]], "relaxed_in": "r²SCAN", "starting_structure": "a calculated one from the Alexandria database"}, "values": {"electron_mass_mₑ": 0.53, "electron_masses_by_direction_mₑ": {"along a": 0.4, "along c": 0.45, "along b": 1.0}, "electron_density_of_states_mass_mₑ": 0.56, "effective_density_of_conduction_states_at_300_K_per_cm3": 1.1e+19, "distance_to_the_next_conduction_band_of_its_spin_eV": 0.7, "hole_mass_mₑ": 6.1, "hole_masses_by_direction_mₑ": {"along b": 5.3, "along c": 5.8, "along a": 7.6}, "hole_density_of_states_mass_mₑ": 4.2, "effective_density_of_valence_states_at_300_K_per_cm3": 2.1e+20, "distance_to_the_next_valence_band_of_its_spin_eV": 0.0}, "ground_state": {"method": "r²SCAN", "program": "dft", "energy_above_hull_meV_per_atom": 2, "magnetic_order": "antiferromagnetic"}, "notes_on_the_results": {"notes": ["The magnetic cell is twice as large as the crystal's primitive cell. That folds the bands, so the next band can be the same one, brought from another wavevector.", "The remaining notes are on the crystal's structure and ground state.", "Without a U, the gap in r²SCAN of a compound with moments on an open d shell can be several times too narrow."], "on_the_method": {"known_error": "We have no test on magnets or on bands as narrow as its holes', whose masses depend strongly on the functional, and whose real carriers often hop as small polarons."}}, "run_times": {"this_property": ["r²SCAN single point with band energies, 8 runs (36 atoms, 60 k-points, spin-polarised): from 7.2 min (bands at 182 k-points) to 25 min (bands at 254 k-points) on 16 vCPUs, summing to 2.1 h.", "BoltzTraP2, band interpolation and Boltzmann transport (36 atoms, 16 bands, 462 irreducible k-points): 12 s on 4 vCPUs (AMD EPYC).", "Together these used 34 vCPU-hours."]}}